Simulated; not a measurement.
{"formula": "Y2ZrPd5Al2", "space_group": "P4/mbm", "property": "plasma frequency and Fermi velocity", "method": {"name": "r²SCAN", "program": "The DFT code and BoltzTraP2 26.3.1", "known_error": "In our tests on 28 metals, its plasma frequencies missed the measured ones by 13% in the median and were mostly too high, most of all in the magnets Fe and FeSn, at 1.7 and 2.6 times the measured."}, "notes": ["BoltzTraP2 interpolated the bands from 399 irreducible k-points. The sums over the Fermi surface are at 300 K, without spin–orbit coupling. The plasma frequency is Drude's, unscreened. All electrons are taken to have one mean free path λ, which isn't calculated. Correlations that make electrons heavier are left out."], "structure": {"cell": {"a": 10.098, "c": 3.602}, "sites": [["Y", "4g", 0.1758, 0.6758, 0], ["Zr", "2a", 0, 0, 0], ["Pd", "2c", 0, 0.5, 0.5], ["Pd", "8j", 0.0598, 0.2081, 0.5], ["Al", "4g", 0.3777, 0.8777, 0]], "relaxed_in": "r²SCAN", "starting_structure": "a calculated one from the Alexandria database"}, "values": {"plasma_frequency_eV": 3.76, "rms_fermi_velocity_1e5_m_per_s": 4.02, "resistivity_times_mean_free_path_1e-16_ohm_m2": 15.4, "lowest_plasma_frequency_eV": 2.9, "highest_plasma_frequency_eV": 5.07, "resistivity_times_mean_free_path_along_best_axis_1e-16_ohm_m2": 9.38, "resistivity_times_mean_free_path_along_worst_axis_1e-16_ohm_m2": 22.8}, "ground_state": {"method": "r²SCAN", "program": "dft", "energy_above_hull_meV_per_atom": 81, "magnetic_order": "none"}, "notes_on_the_results": {"notes": ["The plasma frequency is 2.90 eV in the ab plane and 5.07 along c, with a root mean square of 3.76. On their own k-mesh, these sums have 0.62 states per eV and atom at the Fermi level.", "The resistivity times λ is 22.8 × 10⁻¹⁶ Ω m² in the ab plane and 9.38 along c, with a harmonic mean of 15.4."]}, "run_times": {"this_property": ["r²SCAN single point with band energies, 7 runs (20 atoms, 112 k-points): from 23 s (bands at 36 k-points) to 1.8 min (bands at 320 k-points) on 16 vCPUs (Intel Xeon), summing to 6.2 min.", "BoltzTraP2, band interpolation and Boltzmann transport, 4 runs (20 atoms, 15 bands): from 3 s (72 irreducible k-points) to 7 s (399 irreducible k-points) on 4 vCPUs (AMD EPYC), summing to 19 s.", "Together these used 1.7 vCPU-hours."]}}